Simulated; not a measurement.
{"subject": "InAlP₂ with Sn on 12.5% of the Al sites (1.4×10²¹ cm⁻³)", "series": ["Dopants on 12.5% of the Al sites of InAlP₂ (1.4×10²¹ cm⁻³)", "Sn on Al in InAlP₂"], "host": {"name": "InAlP₂", "space_group": "P-4m2", "conventional_vectors_ang": {"a": [0.0, -4.016, 0.0], "b": [4.016, 0.0, 0.0], "c": [0.0, 0.0, 5.694]}, "about": "Its lattice was relaxed beforehand in our DFT code, with r²SCAN. It's an ordered model of an alloy whose real crystals are usually disordered.", "conduction_edge_at": "M", "valence_edge_at": "Γ"}, "cell": {"about": "One neutral dopant in a periodic cell with the undoped lattice, so the dopants form an ordered array, all of them substitutional, with no pairs, clusters or compensating defects. It doesn't show whether so much can be dissolved, or how much of it would be active in a real sample. In particular, one neutral dopant can't form a negative DX centre by taking another's electron.", "formula": "In8Al7P16Sn", "nearest_dopants_apart_ang": 9.8, "vectors_ang": [[0.0, 8.033, 5.694], [8.033, 0.0, -5.694], [0.0, 8.033, -5.694]]}, "structure": {"method": "r²SCAN in VASP 6.6.1 (our patched build), on a k-mesh of 3×3×3, through Γ, with our own optimiser. PBEsol first relaxed 6 starts with no symmetry in a cell of 64 atoms: the dopant on its site, with its neighbours moved out or in, with a bond broken in either of two ways, and shaken. r²SCAN then relaxed the lowest few there, each with the symmetry that it nearly had, and the best once more with no symmetry and a bond stretched. The lowest, and up to three others that might be lower at this concentration, were then relaxed in this cell. A form with less symmetry is taken only if it's lower by about 0.03 eV. In r²SCAN, a dopant whose valence differs from the replaced atom's began with a moment, and unless one is given lost it, or was lower without it. A hybrid's own relaxation, which wasn't run, might trap a carrier that this leaves free.", "site": "Al site, beside 4 P", "point_group": "-42m", "keeps_the_site's_symmetry": true, "dopant's_move_ang": 0.0, "bonds_ang": ["P 2.600", "P 2.600", "P 2.600", "P 2.600"], "moment_bohr_magnetons": 0.84, "the_replaced_atom's_bonds_ang": ["P 2.389", "P 2.389", "P 2.389", "P 2.389"], "atoms_near_the_dopant_ang": ["Sn 0.000 0.000 0.000", "P -2.186 0.000 -1.408", "P 0.000 -2.186 1.408", "P 0.000 2.186 1.408", "P 2.186 0.000 -1.408", "In -2.027 -2.044 -2.877", "In 2.044 2.027 2.877", "In -2.027 2.044 -2.877", "In 2.027 -2.044 -2.877", "In -2.044 -2.027 2.877", "In 2.027 2.044 -2.877", "In -2.044 2.027 2.877", "In 2.044 -2.027 2.877", "Al 0.000 4.078 0.003", "Al 4.078 0.000 -0.003", "Al 0.000 -4.078 0.003", "Al -4.078 0.000 -0.003"]}, "lattice_strain": {"method": "r²SCAN in VASP 6.6.1 (our patched build): the doped cell's stress, less the undoped cell's and corrected for the plane waves' cutoff and the forces left on its atoms, over the host's stiffness. This is the strain that would free the cell, to first order, averaged over the dopant's orientations. It includes the free carriers' own effect. The bands below are at the undoped lattice, and the gap's further change is the undoped host's under this strain, in r²SCAN.", "known_error": "Against measured lattices, for 17 dopants in Si, Ge, diamond, GaAs, GaSb and two oxides, the median error in the strain over the dopants' density was 0.25 Å³, or 9%, with every sign right, which passed our check. In those oxides, Nb's in SrTiO₃ was 1% too large, and Sn's in In₂O₃ 37% too small. It has no layered host.", "mean_linear_strain_percent": 0.715, "by_axis_percent": {"across c": 0.852, "along c": 0.441}, "linear_strain_over_the_dopants'_density_ang3": 5.25, "gap's_further_change_eV": 0.051}, "bands": {"method": "Each method is a self-consistent run in VASP 6.6.1 (our patched build) on the structure above, with a Gaussian smearing of 0.08 eV and no spin–orbit coupling. Our own script unfolds its orbitals by projecting them on the host's Bloch states. A doped cell's band edge is where most of the weight of the host's edge state has gone, so the dopant's own states may lie in the gap beyond it. Where the dopant splits degenerate states, an edge or valley is the mean of those that fold onto one k-point of the cell. Changes are from the same cell with no dopant, and an edge's own shift is against the mean potential at the cores of the host's atoms beyond the dopant's neighbours. A share on an atom is that of the weight within all the atoms' spheres. Carriers count as free where over half of their orbital (or 35%, if that gives a whole number of them) lies on the host's few states nearest the edge, or nearly all on its nearest dozen, and the edge itself holds some. Two filled orbitals that share one such state evenly count as one. The plane waves reach 330 eV, with the PAW files Al_GW, In_d_GW, P_GW and Sn_d. Levels are from the doped cell's valence edge, and their ranges are over the k-points that were run. The dopant's own are the states with over a quarter of their weight on it, within the energies that were looked at.", "known_error": "Which of a dopant's carriers are bound, and its own levels, weren't checked against measurements, and one dopant in a cell can't be a mixture of charge states. Mo on 6.25% of In₂O₃'s In sites has no free electrons here in HSE06, though measured Mo-doped films have 2 to 5×10²⁰ cm⁻³. In our tests on F in ZnO and Al in Si, a cutoff of 620 eV with finer grids moved the meta-GGAs' change of gap, Fermi level and mass by at most 1%. For Al in 54 atoms of Si, a finer k-mesh moved HSE06's by 3%, 1% and under 1%. The array's shape matters. For 147 dopants in two shapes of cell, scaled to one concentration, r²SCAN's change of gap differed by a median of 0.012 eV (28% of it), and for one in ten by over 0.04 eV, or more than its own size. ", "HSE06, a screened hybrid": {"k_mesh": "2×2×2, shifted off Γ", "spin": "It was started with a moment, and the array's moments are all parallel. An edge's level is the two spins' mean.", "outcome": "The dopant mixes so strongly with the host's conduction band that its electrons are neither clearly free nor clearly bound, so they are given no number, Fermi level or mass.", "moment_bohr_magnetons": {"in_the_dopant's_sphere": 0.17, "in_its_neighbours'": 0.31}, "undoped_gap_eV": 2.266, "gap_change_eV": -0.023, "conduction_edge": {"shift_eV": -0.068, "weight_kept_percent": 98, "on_the_dopant_percent": 5.3, "minority_spin_over_majority_eV": 0.042}, "valence_edge": {"shift_eV": -0.045, "weight_kept_percent": 97, "on_the_dopant_percent": 1.2, "minority_spin_over_majority_eV": 0.034}, "gap_between_the_cell's_filled_and_empty_bands_at_the_k_points_run_eV": 0.123, "next_valleys": [{"band": "conduction", "at": "0.21 of the way from Γ to Z", "from_the_edge_when_undoped_eV": 0.135, "change_eV": -0.052}, {"band": "conduction", "at": "R", "from_the_edge_when_undoped_eV": 0.323, "change_eV": 0.046}], "impurity_bands_in_the_gap": [{"spin": "majority", "range_at_its_few_k_points_eV": [1.7, 2.1], "on_the_dopant_percent": 31, "on_its_neighbours_percent": 44, "can_hold_electrons": 1}], "dopant's_own_levels": [{"shell": "s", "lies": "in the gap", "spin": "majority", "mean_eV": 2.01, "range_eV": [1.82, 2.1], "filled_percent": 100, "on_the_dopant_percent": 31}], "energies_looked_at_eV": [-0.9, 5.6], "notes": ["The cell's own gap is narrower than that between these edges, since other states lie between them.", "Its k-mesh is too coarse to give a wide band's mean level or filling, and may part one such band into several entries."]}, "r²SCAN, a meta-GGA": {"k_mesh": "6×6×6, shifted off Γ", "spin": "It was started with a moment, and the array's moments are all parallel. An edge's level is the two spins' mean.", "outcome": "The dopant mixes so strongly with the host's conduction band that its electrons are neither clearly free nor clearly bound, so they are given no number, Fermi level or mass.", "moment_bohr_magnetons": {"cell": 0.89, "in_the_dopant's_sphere": 0.14, "in_its_neighbours'": 0.29}, "undoped_gap_eV": 1.919, "gap_change_eV": -0.018, "conduction_edge": {"shift_eV": -0.066, "weight_kept_percent": 98, "on_the_dopant_percent": 5.4, "minority_spin_over_majority_eV": 0.027}, "valence_edge": {"shift_eV": -0.048, "weight_kept_percent": 97, "on_the_dopant_percent": 1.1, "minority_spin_over_majority_eV": 0.027}, "next_valleys": [{"band": "conduction", "at": "0.21 of the way from Γ to Z", "from_the_edge_when_undoped_eV": 0.133, "change_eV": -0.059}, {"band": "conduction", "at": "R", "from_the_edge_when_undoped_eV": 0.264, "change_eV": 0.043}], "dopant's_own_levels": [{"shell": "s", "lies": "in the gap", "spin": "majority", "mean_eV": 1.84, "range_eV": [1.63, 1.98], "filled_percent": 92, "on_the_dopant_percent": 29}], "energies_looked_at_eV": [-1.2, 4.9]}, "TASK, a meta-GGA made for band gaps": {"k_mesh": "6×6×6, shifted off Γ", "spin": "It was started with a moment, and the array's moments are all parallel. An edge's level is the two spins' mean.", "outcome": "It gives no free carriers.", "moment_bohr_magnetons": {"cell": 0.99, "in_the_dopant's_sphere": 0.17, "in_its_neighbours'": 0.36}, "undoped_gap_eV": 2.309, "gap_change_eV": 0.109, "conduction_edge": {"shift_eV": 0.069, "weight_kept_percent": 97, "on_the_dopant_percent": 0.9, "minority_spin_over_majority_eV": 0.024}, "valence_edge": {"shift_eV": -0.04, "weight_kept_percent": 97, "on_the_dopant_percent": 1.1, "minority_spin_over_majority_eV": 0.044}, "gap_between_the_cell's_filled_and_empty_bands_at_the_k_points_run_eV": 0.074, "next_valleys": [{"band": "conduction", "at": "0.21 of the way from Γ to Z", "from_the_edge_when_undoped_eV": 0.373, "change_eV": -0.188}, {"band": "conduction", "at": "R", "from_the_edge_when_undoped_eV": 0.367, "change_eV": -0.086}], "conduction_band_at_the_level_that_one_electron_for_each_dopant_would_reach": {"slope_over_the_undoped_band's": 0.96, "at_each_pair_of_k_points": [1.0, 1.0, 0.91], "with_only_the_seven_nearest_put_down_to_the_array": 0.95, "with_the_array's_own_slowing": 0.91, "weight_kept_percent": 93, "on_the_dopant_percent": 11.0, "mostly_in_its_shell": "p", "on_the_replaced_atom_when_undoped_percent": 2.5}, "impurity_bands_in_the_gap": [{"spin": "majority", "mean_eV": 2.12, "range_eV": [1.89, 2.23], "filled_percent": 99, "on_the_dopant_percent": 29, "on_its_neighbours_percent": 49, "can_hold_electrons": 1}], "dopant's_own_levels": [{"shell": "s", "lies": "in the gap", "spin": "majority", "mean_eV": 2.12, "range_eV": [1.94, 2.23], "filled_percent": 99, "on_the_dopant_percent": 29}, {"shell": "s", "lies": "in the conduction band", "spin": "minority", "mean_eV": 2.54, "range_eV": [2.36, 2.66], "filled_percent": 1, "on_the_dopant_percent": 29}], "energies_looked_at_eV": [-1.1, 5.6], "notes": ["The cell's own gap is narrower than that between these edges, since other states lie between them.", "This method puts another state lowest at the conduction edge's k-point than the others do, so its edge and its change of gap are that state's."]}, "LAK, a meta-GGA made for gaps and bonding": {"k_mesh": "6×6×6, shifted off Γ", "spin": "It was started with a moment, and the array's moments are all parallel. An edge's level is the two spins' mean.", "outcome": "It gives no free carriers.", "moment_bohr_magnetons": {"cell": 0.99, "in_the_dopant's_sphere": 0.17, "in_its_neighbours'": 0.33}, "undoped_gap_eV": 2.322, "gap_change_eV": -0.025, "conduction_edge": {"shift_eV": -0.067, "weight_kept_percent": 98, "on_the_dopant_percent": 5.7, "minority_spin_over_majority_eV": 0.028}, "valence_edge": {"shift_eV": -0.042, "weight_kept_percent": 97, "on_the_dopant_percent": 1.2, "minority_spin_over_majority_eV": 0.031}, "gap_between_the_cell's_filled_and_empty_bands_at_the_k_points_run_eV": 0.117, "next_valleys": [{"band": "conduction", "at": "0.21 of the way from Γ to Z", "from_the_edge_when_undoped_eV": 0.137, "change_eV": -0.069}, {"band": "conduction", "at": "R", "from_the_edge_when_undoped_eV": 0.324, "change_eV": 0.043}], "conduction_band_at_the_level_that_one_electron_for_each_dopant_would_reach": {"slope_over_the_undoped_band's": 0.99, "at_each_pair_of_k_points": [1.08, 1.09, 0.92, 0.93], "with_only_the_seven_nearest_put_down_to_the_array": 0.94, "with_the_array's_own_slowing": 0.79, "weight_kept_percent": 76, "on_the_dopant_percent": 14.0, "mostly_in_its_shell": "s", "on_the_replaced_atom_when_undoped_percent": 2.8}, "impurity_bands_in_the_gap": [{"spin": "majority", "mean_eV": 2.05, "range_eV": [1.78, 2.16], "filled_percent": 99, "on_the_dopant_percent": 30, "on_its_neighbours_percent": 47, "can_hold_electrons": 1}], "dopant's_own_levels": [{"shell": "s", "lies": "in the gap", "spin": "majority", "mean_eV": 2.05, "range_eV": [1.84, 2.16], "filled_percent": 99, "on_the_dopant_percent": 30}], "energies_looked_at_eV": [-1.2, 5.2], "notes": ["The cell's own gap is narrower than that between these edges, since other states lie between them."]}}, "run_times": ["PBEsol relaxation of a doped cell in VASP, 6 runs (64 atoms): 368 to 701 s each on 8 vCPUs (AMD EPYC, Intel Xeon).", "r²SCAN relaxation of a doped cell in VASP, 2 runs (64 atoms): 1,180 to 2,981 s each on 32 vCPUs (AMD EPYC, Intel Xeon).", "r²SCAN relaxation of a doped cell in VASP (32 atoms): 884 s on 16 vCPUs (AMD EPYC).", "r²SCAN stress of the doped cell in VASP (32 atoms): 1,714 s on 16 vCPUs (AMD EPYC).", "r²SCAN stress of the undoped cell in VASP (32 atoms): 727 s on 16 vCPUs (Intel Xeon).", "r²SCAN bands of the doped cell in VASP (32 atoms): 1,023 s on 32 vCPUs (AMD EPYC).", "r²SCAN bands of the undoped cell in VASP (32 atoms): 460 s on 32 vCPUs (Intel Xeon).", "TASK bands of the doped cell in VASP (32 atoms): 906 s on 32 vCPUs (AMD EPYC).", "TASK bands of the undoped cell in VASP (32 atoms): 834 s on 16 vCPUs (Intel Xeon).", "LAK bands of the doped cell in VASP (32 atoms): 797 s on 32 vCPUs (AMD EPYC).", "LAK bands of the undoped cell in VASP (32 atoms): 888 s on 16 vCPUs (Intel Xeon).", "HSE06 bands of the doped cell in VASP (32 atoms): 1,926 s on 32 vCPUs (Intel Xeon).", "HSE06 bands of the undoped cell in VASP (32 atoms): 1,038 s on 32 vCPUs (AMD EPYC)."]}